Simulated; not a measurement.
{"material": "amorphous Si₆₅Al₁₈B₁₇ oxynitride with 64% N", "nominal_atomic_percent": {"Al": 7.55, "B": 7.14, "N": 37.14, "O": 20.89, "Si": 27.28}, "how_its_cells_were_made": "The learned potential PET-MAD-S 1.6 cooled 6 melts of about 100 atoms (starting temperature 4100 to 4300 K) at 110 to 120 K/ps, with its pressure corrected to DFT's, to 45% of their starting temperature, and then to 300 K in a few ps. VASP, in r²SCAN+rVV10 without spin, then relaxed each glass's atoms and volume at 0 K. Springs kept the hot anions from pairing. So fast a quench leaves more disorder than a real glass has, and the composition may really crystallise or unmix.", "cell": "Number 6 of 6. One cell's values scatter about the glass's.", "atoms_in_the_cell": {"Al": 7, "B": 8, "N": 37, "O": 21, "Si": 27}, "structure": {"method": "A learned potential's quench, last relaxed in r²SCAN+rVV10 by our DFT code.", "cubic_cell_side_angstrom": 10.287, "positions_angstrom": {"Al": [[5.6, 8.85, 5.27], [0.89, 4.14, 7.94], [7.33, 9.99, 6.9], [8.01, 8.26, 8.98], [2.11, 1.12, 4.89], [2.01, 6.82, 9.57], [4.03, 0.5, 0.66]], "B": [[7.14, 3.72, 5.13], [1.79, 0.74, 2.21], [4.56, 6.79, 0.69], [3.87, 2.55, 9.01], [4.19, 8.49, 9.27], [10.0, 6.67, 0.7], [8.16, 2.23, 3.57], [5.92, 10.23, 9.6]], "N": [[5.6, 6.0, 1.42], [2.22, 3.91, 1.7], [8.61, 7.07, 1.14], [3.07, 7.93, 8.62], [8.74, 1.23, 4.44], [1.79, 10.19, 3.49], [8.5, 2.21, 9.78], [3.07, 1.79, 9.96], [6.98, 9.97, 8.71], [0.76, 1.1, 6.1], [4.59, 3.49, 3.22], [8.6, 0.99, 7.31], [7.85, 9.6, 2.48], [3.22, 1.29, 2.27], [9.71, 8.75, 4.63], [1.07, 3.19, 9.47], [7.75, 4.43, 0.3], [1.9, 4.24, 6.36], [1.77, 2.7, 4.02], [0.83, 8.57, 7.0], [4.18, 8.69, 4.21], [0.63, 5.92, 1.54], [9.8, 3.46, 5.93], [7.65, 2.01, 2.23], [1.78, 7.5, 3.46], [8.95, 9.52, 10.04], [2.98, 6.94, 6.02], [4.53, 9.91, 9.09], [4.45, 2.09, 7.8], [3.12, 6.59, 0.77], [7.37, 4.93, 5.95], [2.87, 9.97, 6.86], [6.1, 2.81, 5.51], [5.91, 0.57, 0.58], [4.7, 4.89, 6.75], [0.91, 0.97, 1.18], [5.53, 0.66, 3.37]], "O": [[5.0, 7.77, 10.11], [6.66, 3.51, 8.14], [9.15, 4.54, 8.11], [5.5, 10.12, 6.54], [2.08, 5.54, 8.32], [5.89, 7.39, 6.22], [0.06, 8.78, 2.01], [9.74, 6.32, 6.22], [5.75, 5.76, 4.22], [7.21, 6.73, 9.3], [7.27, 9.42, 5.15], [3.84, 1.49, 5.07], [0.25, 7.06, 9.79], [3.85, 3.88, 9.45], [3.84, 9.31, 1.63], [9.73, 3.43, 1.86], [7.91, 3.51, 4.04], [0.87, 0.47, 8.76], [8.46, 8.4, 7.2], [0.56, 4.88, 3.85], [3.49, 5.97, 3.28]], "Si": [[7.97, 3.7, 9.04], [1.01, 3.8, 5.01], [9.47, 1.71, 6.02], [8.89, 8.83, 1.3], [5.9, 5.85, 5.87], [8.96, 4.9, 6.45], [1.18, 10.27, 7.25], [5.11, 2.09, 4.26], [8.44, 9.81, 4.09], [6.7, 0.59, 2.07], [4.29, 0.37, 7.51], [3.19, 7.34, 4.36], [2.16, 6.5, 2.12], [0.6, 4.42, 2.27], [3.02, 5.39, 6.85], [0.74, 8.82, 3.46], [2.52, 8.25, 7.08], [2.98, 2.89, 2.86], [9.74, 7.98, 6.22], [1.27, 1.49, 9.95], [8.46, 0.62, 9.08], [2.5, 3.5, 0.08], [3.9, 10.03, 3.09], [7.27, 6.09, 0.53], [8.39, 2.98, 1.06], [5.44, 3.32, 7.05], [4.99, 5.18, 2.92]]}}, "density": {"method": "The volume that VASP's r²SCAN+rVV10 gave after the learned potential's quench.", "known_error": "It was 4% from the measured density (root mean square) in 45 oxide glasses and dense films.", "g_per_cm3": 2.88}, "thermal_conductivity": {"method": "Calculated by the harmonic theory of Allen and Feldman, in r²SCAN+rVV10 without spin, by our plane-wave PAW DFT code. That relaxed the cell's atoms again at its volume, to 0.003 eV/Å, and found its force constants by perturbation theory, at 500 eV and Γ. They were interpolated to 4×4×4 wavevectors, with the long-ranged forces of the Born charges. A mode's diffusivity sums its couplings to the others by the heat flux, and we gave that sum's delta function a Gaussian's standard deviation of 1.8 meV, which is four spacings of the lower half of the modes. The modes have Bose–Einstein statistics, and the structure is frozen at every temperature. Anharmonicity, the long free paths of sound waves, any electrons' heat and a film's interfaces are left out.", "known_error": "It usually reads low, and it failed its check on films. For about 55 bulk oxide glasses at room temperature, it gave a median 0.8 of the measured value, and 0.65 to 1.1 for eight in ten. About a quarter of those were measured as diffusivities, which we multiplied by our own heat capacities. For 19 oxide and nitride films the median was 0.8 too, but that range was 0.5 to 1.6, and it predicted the changes between one laboratory's films no better than assuming none. In–Zn and In–Ga–Zn oxides read 0.45 to 0.75, and no oxide of Hf or Zr could be checked. Other temperatures are nearly unchecked, and the cold values can be much lower still, as Si₃N₄'s was at 100 K.", "cautions": ["Some of these results are doubtful; see the notes after them."], "at_300_k_w_per_m_k": 1.29, "along_x_y_and_z_at_300_k_w_per_m_k": [1.18, 1.23, 1.45], "by_temperature_w_per_m_k": {"100 K": 0.476, "150 K": 0.765, "200 K": 0.99, "250 K": 1.16, "300 K": 1.29, "400 K": 1.46, "500 K": 1.57, "600 K": 1.63}, "notes_on_the_results": {"cautions": ["In this cell, halving or doubling the Gaussian changes the value at 100 K by 13%."]}}, "dielectric_response": {"method": "Perturbation theory in r²SCAN+rVV10 by our DFT code, on a shifted 2×2×2 mesh, with the ions' part from the harmonic modes at Γ. One soft mode can dominate that part in a cell.", "known_error": "These weren't themselves checked against measurements. In 356 oxide cells both constants were a median 2% above those of a method in VASP, whose static constant erred by about 25% against measured oxides. That one was 1.6 to 1.8 times too high for five of nine films with much La or Zr, and only 0.4 to 0.6 of the four highest measured constants, those of Nb₂O₅, SrTa₂O₆, LaLuO₃ and a bismuth borate.", "electronic_dielectric_constant": 3.5, "static_dielectric_constant": 7.59, "mean_born_charges_e": {"Al": 2.82, "B": 2.05, "N": -2.29, "O": -1.96, "Si": 3.32}}, "run_times": ["r²SCAN+rVV10 relaxation, perturbation theory with a field and Allen–Feldman sums in our DFT code (100 atoms): 355 s on 16 vCPUs (AMD EPYC)."]}